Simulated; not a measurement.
{"formula": "Ba2SiSe4", "space_group": "P2_1/c", "property": "orbital make-up of the electronic states", "method": {"name": "r²SCAN+rVV10, with Löwdin's projections of the states", "program": "our DFT code", "known_error": "In our tests on 61 crystals, our DFT code and VASP agreed within 0.05 eV on a centre and 1 point on a share nine times in ten, but another choice of orbitals often changes a share by 10 to 60% of itself, and typically moves a centre by 0.1 eV, or by 0.3 for an early metal's d and 0.7 for a metal's p."}, "notes": ["Our DFT code projects the states on free atoms' orbitals, made orthogonal by Löwdin's method, and our own script averages over energy, so counts and shares are approximate.", "A shell's centre is the mean energy of the middle 80% of its filled states, over all its element's atoms, and its marks are the means around their 10% and 90% points. Its count includes its share of the bonds, so a formally empty shell has one too.", "Energies are from the valence-band top, and states are counted down to −17 eV. A shell may have gaps between its marks, so its centre is a mean and needn't be a level. Weight in a distant band can pull a mark far out, and the centre too.", "The shares of the highest filled and the lowest empty state are means over any states that are degenerate with them. Those within 0.3 eV can differ, since a flatter band nearby can outweigh that state.", "The rest of the states lies in shells that aren't named, such as most elements' outer s, or in no orbital, as between the atoms. At the lowest empty state it is so large that the named shells are a poor description. Most metals' empty p shells aren't projected on, so their neighbours' counts and shares take in part of that weight.", "The empty d shell of Ba is projected on for the shares, and not for the counts.", "The d shell of Ba is wide enough to take in part of the neighbours' states, so its weight in the filled states can be too high.", "These states are calculated without spin–orbit coupling, which would split Ba 5p and Se 4p.", "The remaining notes are on the crystal's structure and ground state.", "The gap in r²SCAN+rVV10 is typically 20 to 30% too narrow, by our tests."], "caution": "The crystal's structure or ground state is in some doubt; see the notes after the results.", "values": {"filled_shells": {"Ba 5p": {"electrons_per_atom": 6.0, "centre_eV": -12.38, "lower_mark_eV": -13.1, "upper_mark_eV": -11.5}, "Si 3p": {"electrons_per_atom": 2.3, "centre_eV": null, "lower_mark_eV": null, "upper_mark_eV": -2.7}, "Se 4p": {"electrons_per_atom": 5.0, "centre_eV": -1.72, "lower_mark_eV": -4.3, "upper_mark_eV": -0.4}}, "shares_within_0.3_eV_of_the_valence_band_top_percent": {"Se 4p": 88, "Ba 5d": 6, "Si 3p": 1, "the rest": 4}, "shares_within_0.3_eV_of_the_conduction_band_bottom_percent": {"Ba 5d": 43, "Se 4p": 19, "Si 3p": 4, "the rest": 34}, "shares_of_the_highest_filled_state_percent": {"Se 4p": 92, "Ba 5d": 4, "Si 3p": 1, "the rest": 4}, "shares_of_the_lowest_empty_state_percent": {"Ba 5d": 26, "Se 4p": 17, "Si 3p": 1, "the rest": 56}}, "structure": {"cell": {"a": 8.462, "b": 8.95, "c": 12.228, "beta": 114.26}, "sites": [["Ba", "4e", 0.0381, 0.167, 0.3431], ["Ba", "4e", 0.4074, 0.1176, 0.1576], ["Si", "4e", 0.2999, 0.6888, 0.9936], ["Se", "4e", 0.093, 0.6342, 0.4606], ["Se", "4e", 0.2612, 0.0043, 0.6028], ["Se", "4e", 0.2716, 0.6153, 0.809], ["Se", "4e", 0.4366, 0.1981, 0.9017]], "relaxed_in": "r²SCAN+rVV10", "starting_structure": "a guess, made by putting other elements into another crystal's structure, and relaxing or resizing it with learned potentials"}, "ground_state": {"method": "r²SCAN+rVV10", "program": "our DFT code", "energy_above_hull_meV_per_atom": 25, "magnetic_order": "none"}, "notes_on_the_results": {"notes": ["Part of Si 3p lies far down, among the s bands, which pull its lower mark down to −12.5 eV, and can pull its centre too, which comes out at −5.69 eV, so neither is given as a value.", "The highest energy at which Ba 5p holds most of the states is −12.00 eV, with no empty range between that and the next filled states.", "The remaining notes are on the crystal's structure and ground state.", "The crystal lies 25 meV per atom above another structure of this formula, one from the Materials Project in space group P2_1/m."]}, "run_times": {"this_property": ["Our DFT code, r²SCAN+rVV10 single point with density of states, 2 runs (28 atoms, 3×3×3 k-mesh, 245-point k-mesh for the density of states): 96 s to 3.4 min each on 16 vCPUs.", "Of these, the runs added for the analysis of the shells (methods run: r²SCAN+rVV10) used 26 vCPU-minutes.", "Of these, the runs added for the analysis of the band edges (methods run: r²SCAN+rVV10) used 55 vCPU-minutes.", "A calculation may also rest on runs that weren't added for it."]}}